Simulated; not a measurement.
{"material": "Fm-3m Co(100) on Cmcm Pd₃Te₂(010)", "family": "joints between two conductors", "design": {"substrate": "Pd3Te2", "film": "Co Fm-3m", "fit": 1}, "method": "One abrupt interface between two stoichiometric slabs in vacuum, at 0 K, with the film strained to the substrate. Indices are on the axes of each space group's standard setting. Each crystal was relaxed beforehand in r²SCAN+rVV10 in VASP. The learned potential PET-MAD ranked its faces and endings, and with D3 chose the arrangement, and but for magnetic metals and some other magnets set the film's thinning and inner displacements and each slab's far face, which DFT holds as they are. r²SCAN+rVV10 in our DFT code (PAW, 480 eV, dipole correction) relaxed up to 6 Å on each side of the interface, and the same atoms of each slab alone, for up to three pairs of endings. The values are those of the pair with the highest work of separation less the cost of its two cuts, which is the potential's less what the bare slabs gain in DFT.", "check_against_measurements": {"summary": "The works were compared with published values for 30 pairs. The 6 pairs of solid elements, whose values rest on estimated surface energies, were 0.27 J/m² off (root mean square), but the 24 of a metal on a carbide, nitride or boride, mostly measured as liquid drops and then raised by 28% (the median by which the solid metals' calculated surface energies exceed their liquids' measured surface tensions), were 1.3 J/m² too high on average, and their differences hardly beat predicting none (1.15 against 1.26 J/m²). The work functions of 41 faces, nearly all of elements, were 0.31 eV off, and 0.11 eV too low on average. Works between other compounds, and the distance, are unchecked. About a fifth of the library was added after this comparison: most of its magnets, ordered alloys and semimetals, every crystal of over 24 atoms, and those with Pr, Nd or a noble gas.", "properties": {"work of separation": {"bar": "missed, with an error in a change of 1.18 J/m², against a bar of 0.45 and 1.44 for predicting no change", "least_change_taken_as_resolved": "1.45 J/m²"}, "contact potential": {"bar": "missed, with an error in a change of 0.41 eV, against a bar of 0.30 and 0.82 for predicting no change", "least_change_taken_as_resolved": "0.45 eV"}}}, "warnings": ["Nothing tests how far the two crystals would react in time, or whether this interface could be grown. Other faces, endings or oxygen contents can give very different values."], "substrate": {"formula": "Pd3Te2", "space_group": "Cmcm", "lattice_lengths_A": [3.875, 12.691, 7.969], "face": "(010)", "cells_in_the_ending": 1, "outer_planes_before_relaxing": "Pd₂, Te₂ at 1.1 Å, Pd₂ at 2.2 Å", "on_the_relaxed_bare_face": "each element's outermost atom lies at a depth of 0.0 Å for Pd and 0.6 Å for Te", "bare_work_function_eV": 4.73}, "film": {"formula": "Co", "space_group": "Fm-3m", "lattice_lengths_A": [3.502, 3.502, 3.502], "face": "(100)", "cells_in_the_ending": 1, "outer_planes_before_relaxing": "Co, Co at 1.8 Å", "note": "The lattice lengths are the unstrained crystal's, and the bare levels the strained film's.", "bare_work_function_eV": 4.47}, "fit": "10 cells of Co(100) on 2 of Pd₃Te₂(010), with [021] along [100], in 61.8 Å² and 110 atoms; the film is strained by +1.8% and −1.0% in the plane and −0.4% along its normal", "values": {"work_of_separation_J_per_m2": 2.45, "shortest_distance_across_A": 2.49, "contact_potential_eV": -0.26}, "standard_errors": {"work_of_separation_J_per_m2": 0.07, "contact_potential_eV": 0.07, "shortest_distance_across_A": 0.03}, "definitions": {"work_of_separation_J_per_m2": "The energy to part the interface into two relaxed slabs, with the film still strained.", "shortest_distance_across_A": "The shortest distance between an atom of the substrate and one of the film.", "contact_potential_eV": "The film's work function less the substrate's, on the bare faces that join.", "standard_errors": "Rough allowances for tied endings, a field in a slab, charge in r²SCAN's bands or a semimetal's gap on the k-mesh. They aren't statistical, and leave out the method's own error."}, "search": ["the learned potential PET-MAD, with D3's dispersion, relaxed 30 placings of 3 pairs of endings, and has a work of separation of 2.99 J/m² for this one", "Pd₃Te₂ ends, before relaxing and in one cell of its face, in Pd₂, Te₂ at 1.1 Å, Pd₂ at 2.2 Å", "the potential has no spin, and was given Ni in place of Co", "in the search, ferromagnetic Co kept its bulk's structure throughout"], "other_endings": ["in the same DFT with Pd₃Te₂ ending in Pd, Te₂ at 0.4 Å, Pd at 0.8 Å, Pd₂ at 2.5 Å, which ranks 0.11 J/m² behind: contact potential −0.41 eV and work of separation 2.32 J/m², with a bare work function of 4.88 eV for Pd₃Te₂ and Co–Te nearest across (its joined cell's furthest atom, of Pd, moved 1.26 Å; less sure, for a rearranged joined cell and a rearranged bare slab)", "in the same DFT with Pd₃Te₂ ending in Te, Pd₂ at 1.2 Å, Pd at 2.9 Å (the cut goes through a plane of Te₂, and leaves it partly filled, with Te), which ranks 0.31 J/m² behind: contact potential −0.52 eV and work of separation 2.20 J/m², with a bare work function of 4.99 eV for Pd₃Te₂ and Co–Te nearest across (its joined cell's furthest atom, of Pd, moved 1.34 Å; less sure, for a rearranged joined cell)", "another pair of endings ties with the first, in this ranking or in the potential's alone, so its values could have come first"], "bonding": "shortest distance across 2.49 Å (Co–Pd, the film's atom first); contacts within 1.17 times their covalent radii and 0.7 Å of both atoms' shortest: Co–Pd 25.9 per nm² at 2.49–2.95 Å, Co–Te 9.7 per nm² at 2.57–3.05 Å", "structure": {"cell_A": [[7.75, 0.0, 0.0], [0.0, 7.969, 0.0], [0.0, 0.0, 38.4]], "symbols": "Pd Te Te Pd Pd Pd Te Te Pd Pd Pd Te Te Pd Pd Pd Te Te Pd Pd Pd Te Te Pd Pd Pd Te Te Pd Pd Pd Te Te Pd Pd Pd Te Te Pd Pd Co Co Co Co Co Co Co Co Co Co Co Co Co Co Co Co Co Co Co Co Co Co Co Co Co Co Co Co Co Co Co Co Co Co Co Co Co Co Co Co Co Co Co Co Co Co Co Co Co Co Co Co Co Co Co Co Co Co Co Co Co Co Co Co Co Co Co Co Co Co", "substrate_atoms": 40, "positions_from_the_learned_potential_A": [[1.94, 1.99, 7.65], [0.01, 3.96, 7.84], [0.01, 0.03, 7.83], [1.94, 5.98, 8.37], [1.94, 0.5, 9.93], [1.93, 3.49, 9.94], [1.94, 5.98, 10.99], [3.87, 1.99, 11.14], [0.0, 7.43, 12.18], [0.0, 4.52, 12.18], [7.55, 2.02, 13.83], [1.79, 3.95, 14.2], [1.83, 0.15, 14.45], [3.62, 6.0, 14.6], [4.02, 0.3, 16.27], [4.05, 3.04, 16.59], [3.44, 5.59, 17.22], [1.93, 2.47, 18.3], [2.26, 7.81, 18.3], [1.11, 5.03, 18.39], [5.82, 1.99, 7.65], [3.88, 3.96, 7.84], [3.88, 0.03, 7.83], [5.82, 5.98, 8.37], [5.81, 0.5, 9.93], [5.81, 3.49, 9.94], [5.81, 5.98, 10.99], [7.75, 1.99, 11.14], [3.87, 7.43, 12.18], [3.87, 4.52, 12.18], [3.7, 1.99, 13.83], [5.59, 3.9, 14.45], [5.67, 0.03, 14.16], [7.51, 5.96, 14.47], [0.34, 1.1, 16.56], [7.73, 3.75, 16.16], [7.44, 6.52, 16.98], [5.87, 1.54, 18.06], [5.34, 6.79, 18.41], [6.12, 4.16, 18.34], [1.62, 6.57, 30.75], [0.84, 4.97, 29.0], [1.62, 6.57, 27.26], [0.84, 4.97, 25.52], [1.62, 6.57, 23.77], [0.84, 4.97, 22.03], [1.62, 6.57, 20.28], [2.39, 4.18, 30.75], [1.62, 2.58, 29.0], [2.39, 4.18, 27.26], [1.62, 2.58, 25.52], [2.39, 4.18, 23.77], [1.62, 2.58, 22.03], [2.39, 4.18, 20.28], [3.17, 1.79, 30.75], [2.39, 0.19, 29.0], [3.17, 1.79, 27.26], [2.39, 0.19, 25.52], [3.17, 1.79, 23.77], [2.39, 0.19, 22.03], [3.17, 1.79, 20.28], [7.04, 5.77, 30.75], [6.27, 4.18, 29.0], [7.04, 5.77, 27.26], [6.27, 4.18, 25.52], [7.04, 5.77, 23.77], [6.27, 4.18, 22.03], [7.04, 5.77, 20.28], [0.07, 3.38, 30.75], [7.04, 1.79, 29.0], [0.07, 3.38, 27.26], [7.04, 1.79, 25.52], [0.07, 3.38, 23.77], [7.04, 1.79, 22.03], [0.07, 3.38, 20.28], [0.84, 0.99, 30.75], [0.07, 7.36, 29.0], [0.84, 0.99, 27.26], [0.07, 7.36, 25.52], [0.84, 0.99, 23.77], [0.07, 7.36, 22.03], [0.84, 0.99, 20.28], [4.72, 4.97, 30.75], [3.94, 3.38, 29.0], [4.72, 4.97, 27.26], [3.94, 3.38, 25.52], [4.72, 4.97, 23.77], [3.94, 3.38, 22.03], [4.72, 4.97, 20.28], [5.49, 2.58, 30.75], [4.72, 0.99, 29.0], [5.49, 2.58, 27.26], [4.72, 0.99, 25.52], [5.49, 2.58, 23.77], [4.72, 0.99, 22.03], [5.49, 2.58, 20.28], [6.27, 0.19, 30.75], [5.49, 6.57, 29.0], [6.27, 0.19, 27.26], [5.49, 6.57, 25.52], [6.27, 0.19, 23.77], [5.49, 6.57, 22.03], [6.27, 0.19, 20.28], [3.94, 7.36, 30.75], [3.17, 5.77, 29.0], [3.94, 7.36, 27.26], [3.17, 5.77, 25.52], [3.94, 7.36, 23.77], [3.17, 5.77, 22.03], [3.94, 7.36, 20.28]], "relaxed_positions_A": [[1.94, 1.99, 7.65], [0.01, 3.96, 7.84], [0.01, 0.03, 7.83], [1.94, 5.98, 8.37], [1.94, 0.5, 9.93], [1.93, 3.49, 9.94], [1.94, 5.98, 10.99], [3.87, 1.99, 11.14], [0.0, 7.43, 12.18], [0.0, 4.52, 12.18], [7.59, 2.0, 13.81], [1.8, 3.93, 14.19], [1.82, 0.11, 14.39], [3.67, 5.98, 14.58], [3.99, 0.32, 16.23], [4.09, 3.1, 16.43], [3.5, 5.59, 17.2], [2.04, 2.43, 18.16], [2.25, 7.74, 18.35], [1.16, 4.95, 18.44], [5.82, 1.99, 7.65], [3.88, 3.96, 7.84], [3.88, 0.03, 7.83], [5.82, 5.98, 8.37], [5.81, 0.5, 9.93], [5.81, 3.49, 9.94], [5.81, 5.98, 10.99], [7.75, 1.99, 11.14], [3.87, 7.43, 12.18], [3.87, 4.52, 12.18], [3.73, 1.98, 13.8], [5.65, 3.91, 14.36], [5.68, 0.04, 14.15], [7.56, 5.98, 14.49], [0.38, 1.03, 16.49], [7.73, 3.71, 16.16], [7.47, 6.48, 17.03], [5.88, 1.59, 17.86], [5.31, 6.89, 18.45], [6.08, 4.2, 18.36], [1.62, 6.57, 30.78], [0.84, 4.97, 29.04], [1.62, 6.57, 27.3], [0.84, 4.97, 25.55], [1.61, 6.56, 23.8], [0.82, 4.94, 22.04], [1.63, 6.51, 20.45], [2.39, 4.17, 30.78], [1.62, 2.58, 29.04], [2.39, 4.17, 27.3], [1.62, 2.58, 25.55], [2.39, 4.16, 23.8], [1.61, 2.56, 22.05], [2.45, 4.13, 20.43], [3.17, 1.78, 30.78], [2.39, 0.19, 29.04], [3.17, 1.78, 27.3], [2.39, 0.19, 25.55], [3.16, 1.79, 23.81], [2.37, 0.2, 22.1], [3.18, 1.73, 20.35], [7.04, 5.77, 30.78], [6.27, 4.17, 29.04], [7.04, 5.77, 27.3], [6.27, 4.17, 25.55], [7.04, 5.77, 23.79], [6.27, 4.2, 22.0], [7.04, 5.83, 20.26], [0.07, 3.38, 30.78], [7.04, 1.78, 29.04], [0.07, 3.38, 27.3], [7.04, 1.78, 25.55], [0.06, 3.38, 23.8], [7.04, 1.82, 22.04], [0.06, 3.38, 20.28], [0.84, 0.99, 30.78], [0.07, 7.36, 29.04], [0.84, 0.99, 27.3], [0.07, 7.36, 25.55], [0.83, 0.99, 23.81], [0.05, 7.37, 22.04], [0.84, 0.94, 20.31], [4.72, 4.97, 30.78], [3.94, 3.38, 29.04], [4.72, 4.97, 27.3], [3.94, 3.38, 25.55], [4.73, 4.97, 23.8], [3.97, 3.35, 22.07], [4.67, 5.02, 20.34], [5.49, 2.58, 30.78], [4.72, 0.99, 29.04], [5.49, 2.58, 27.3], [4.72, 0.99, 25.55], [5.5, 2.59, 23.8], [4.71, 0.99, 22.08], [5.46, 2.6, 20.33], [6.27, 0.19, 30.78], [5.49, 6.57, 29.04], [6.27, 0.19, 27.3], [5.49, 6.57, 25.55], [6.27, 0.19, 23.8], [5.5, 6.57, 22.04], [6.25, 0.28, 20.37], [3.94, 7.36, 30.78], [3.17, 5.77, 29.04], [3.94, 7.36, 27.3], [3.17, 5.77, 25.55], [3.95, 7.36, 23.81], [3.17, 5.76, 22.09], [3.88, 7.38, 20.43]], "largest_force_eV_per_A": 0.059}, "run_times": ["structure search with the learned potential PET-MAD and D3 (110 atoms): 233 s on 16 vCPUs (AMD EPYC).", "r²SCAN+rVV10 relaxation of a slab in our DFT code, 7 runs (40 to 110 atoms): 30 to 1,850 s each on 16 vCPUs (AMD EPYC, Intel Xeon).", "r²SCAN+rVV10 single point of a slab in our DFT code, 3 runs (110 atoms): 363 to 513 s each on 60 vCPUs (AMD EPYC, Intel Xeon).", "r²SCAN+rVV10 single point of a slab in our DFT code, 4 runs (40 to 70 atoms): 43 to 152 s each on 16 vCPUs (Intel Xeon).", "r²SCAN+rVV10 single point of a slab in our DFT code, with no result as it stopped with an error, 6 runs: 762 to 1,439 s each on 16 vCPUs (Intel Xeon)."]}